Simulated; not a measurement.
{"formula": "Cu2CoB2O6", "space_group": "P2_1/c", "property": "band gap and magnetic moments under pressure", "method": {"name": "r²SCAN+U (U = 2.3 eV on Co), from cells of slightly less and more volume with the shape and atoms relaxed, at 0 K", "program": "dft", "known_error": "In our tests of r²SCAN on nine mostly stiff crystals without moments, the gap's dE/d ln V was on average 1.0 eV from the measured one and its dE/dP 7 meV per GPa, though a soft crystal's error per GPa can be many times that, and those tests say nothing of a magnet's slopes."}, "notes": ["The remaining notes are on the crystal's structure and ground state.", "r²SCAN binds monovalent Cu in oxides too weakly against divalent Cu and the metal, by about 0.1 eV for each Cu atom in our test against measurement. So it makes Cu₂O unstable against CuO and Cu, though the real one is stable.", "r²SCAN+U can choose the wrong magnetic order, or give one to a crystal that really has none."], "caution": "The crystal's structure or ground state is in some doubt; see the notes after the results.", "structure": {"cell": {"a": 3.243, "b": 14.854, "c": 9.137, "beta": 93.91}, "sites": [["Cu", "4e", 0.1647, 0.2414, 0.1227], ["Cu", "4e", 0.1836, 0.0438, 0.6382], ["Co", "4e", 0.3213, 0.6365, 0.6257], ["B", "4e", 0.3093, 0.652, 0.0957], ["B", "4e", 0.3681, 0.0806, 0.1638], ["O", "4e", 0.1597, 0.1559, 0.7388], ["O", "4e", 0.1917, 0.117, 0.0374], ["O", "4e", 0.1737, 0.5727, 0.0376], ["O", "4e", 0.2657, 0.7329, 0.0292], ["O", "4e", 0.4258, 0.5054, 0.7008], ["O", "4e", 0.489, 0.1522, 0.2627]], "relaxed_in": "r²SCAN+U (U = 2.3 eV on Co)", "starting_structure": "a measured one from the Crystallography Open Database"}, "values": {"gap_slope_with_pressure_meV_per_GPa": -27.0, "gap_slope_with_log_volume_eV": 2.42, "least_direct_gap_slope_with_log_volume_eV": 2.27, "log_moment_slope_with_log_volume": 0.03, "hydrostatic_bulk_modulus_GPa": 89.6}, "ground_state": {"method": "r²SCAN+U", "program": "dft", "energy_above_hull_meV_per_atom": 47, "band_gap_eV": 1.36, "magnetic_order": "antiferromagnetic"}, "notes_on_the_results": {"notes": ["With 2% less and more volume (steps of 0.02 in ln V), and the shape and atoms relaxed, in the same magnetic order, the pressure changes by +1.93 and −1.66 GPa, which is a bulk modulus of 89.6 GPa. Each 1% of volume changes a by 0.62%, b by 0.08% and c by 0.35%, and the angles too.", "The r²SCAN+U gap changes by −46 meV when squeezed and by +51 meV when stretched, so dE/d ln V is 2.42 eV and dE/dP is −27.0 meV per GPa.", "The least direct gap changes by −45 meV when squeezed and by +46 meV when stretched, so its dE/d ln V is 2.27 eV and its dE/dP is −25.3 meV per GPa.", "The integral of the spin density's size, which is 0.46 μB per atom, changes by −0.06% when squeezed and by +0.07% when stretched, so d ln m/d ln V is 0.03.", "The remaining notes are on the crystal's structure and ground state.", "The crystal has moments on Cu, which has no U, and in our tests on such compounds the gap in r²SCAN+U was typically a third of HSE06's."]}, "run_times": {"this_property": ["r²SCAN+U relaxation in a fixed cell, 9 runs (44 atoms, 96 k-points, spin-polarised): from 3.0 min (2 steps) to 9.2 min (5 steps) on 16 vCPUs, summing to 57 min.", "r²SCAN+U single point with band energies, 3 runs (44 atoms, 96 k-points, bands at 60 k-points, spin-polarised): 2.2 to 2.6 min each on 16 vCPUs (AMD EPYC), summing to 7.2 min.", "Together these used 17 vCPU-hours."]}}